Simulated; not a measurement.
{"formula": "Co3Pt", "space_group": "P6_3/mmc", "property": "surface energy and work function", "of": {"face": "(1 0 -1 1)", "termination": "2 Co, with CoPt at 1.01 Å beneath it as cut"}, "method": {"name": "r²SCAN on a slab", "program": "dft", "known_error": "In our r²SCAN tests on four faces of Fe and Ni, work functions were 0.25 to 1.0 eV too low, and Fe's mean surface energy matched measurement; other magnets' are untested."}, "notes": ["The slab was started in the crystal's magnetic order, and no other was tried at the face.", "The surface stress is rough: in our test on one face of a metal, it went from 0.8 to 1.9 N/m with the mesh and the thickness.", "The moments are sizes, for each element's outermost atoms, however deep those lie. Each is within a sphere whose radius is about 0.4 of its atom's shortest bond, so a change in that bond at the face changes the value by that alone.", "The cut breaks 31.6 Co–Co (2.49 to 2.75 Å) and 31.6 Co–Pt (2.60 Å) bonds per nm², for the two new faces together.", "The slab is bare and stoichiometric. A learned potential (PET-OMat) chose its cut and starting positions, from which r²SCAN relaxed it. A reconstruction may have been missed, and no other thickness was tried.", "The values leave out spin–orbit coupling.", "The remaining notes are on the crystal's structure and ground state.", "r²SCAN can give a metal moments that are too large, or that the real one lacks, and can choose the wrong order."], "values": {"surface_energy_J_per_m2": 2.36, "work_function_eV": 4.48, "tensile_surface_stress_averaged_over_directions_N_per_m": 1.9, "outer_atoms_move_out_from_slab_middle_A": {"Co": -0.17}, "moment_within_spheres_of_topmost_atoms_μB": {"Co": 2.09, "Pt": 0.38}, "their_moment_within_spheres_in_the_crystal_μB": {"Co": 2.05, "Pt": 0.35}}, "structure": {"cell": {"a": 5.194, "c": 4.108}, "sites": [["Co", "6h", 0.8433, 0.6866, 0.25], ["Pt", "2c", "1/3", "2/3", 0.25]], "relaxed_in": "r²SCAN", "starting_structure": "a calculated one from the Materials Project", "slab": {"atoms": 32, "thickness_A": 12.1, "surface_cell": {"a": 5.19, "b": 6.62, "gamma": 66.9}}}, "ground_state": {"method": "r²SCAN", "program": "dft", "energy_above_hull_meV_per_atom": 0, "magnetic_order": "ferromagnetic"}, "run_times": {"this_property": ["The learned potential PET-OMat, first guess at the structure, which DFT may not use (8 atoms): 9 s on 4 vCPUs (AMD EPYC).", "The learned potential PET-OMat, screening and relaxations of candidate slabs, 3 runs (at most 96 atoms): from 43 s (1 face) to 78 s (12 faces) on 16 vCPUs, summing to 3.0 min.", "r²SCAN relaxation in a fixed cell, 2 runs (24 atoms, spin-polarised, cell with vacuum, 5 steps): 73 s (49 k-points) and 2.2 min (63 k-points) on 4 vCPUs (Intel Xeon 6975P-C).", "r²SCAN relaxation in a fixed cell (32 atoms, 49 k-points, spin-polarised, cell with vacuum, 5 steps): 6 s on one H100 GPU.", "r²SCAN single point, 5 runs (spin-polarised): from 29 s (8 atoms, 1,936 k-points) to 3.3 min (24 atoms, 154 k-points, cell with vacuum) on 4 vCPUs (Intel Xeon), summing to 9.7 min.", "r²SCAN single point (32 atoms, 121 k-points, spin-polarised, cell with vacuum): 2.0 min on 16 vCPUs (Intel Xeon).", "Together these used 2.2 vCPU-hours and 6 s of an H100.", "These runs were for 3 cuts of its faces together."]}}